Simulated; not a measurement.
{"formula": "Sc2MgS", "space_group": "R-3m", "property": "Bader charges", "method": {"name": "r²SCAN, with Bader's analysis of the density", "program": "our DFT code", "known_error": "In our tests on over 100 crystals, our DFT code's and VASP's mean charges of an element differed by 0.01 e in the median, and by about 0.3 e at most, in perchlorates, where our DFT code's match a calculation with all the electrons."}, "notes": ["A Bader charge is not an oxidation state: in a salt it's usually smaller, and in an alloy it also counts how the atoms share the space.", "Our own script averages the atoms' charges, and gives any maximum of the density on a bond between two like atoms of a non-metal or metalloid to those atoms.", "Electrons between the atoms, as in an electride, count as an atom's unless the density has a maximum there."], "structure": {"cell": {"a": 3.52, "c": 24.052}, "sites": [["Sc", "6c", 0, 0, 0.2293], ["Mg", "3a", 0, 0, 0], ["S", "3b", 0, 0, 0.5]], "relaxed_in": "r²SCAN", "starting_structure": "a calculated one from the Alexandria database"}, "values": {"mean_charges_e": {"Sc": 1.26, "Mg": -0.79, "S": -1.73}, "mean_basin_volumes_Å3": {"Sc": 14.9, "Mg": 32.3, "S": 23.9}}, "ground_state": {"method": "r²SCAN", "program": "our DFT code", "energy_above_hull_meV_per_atom": 37, "magnetic_order": "none"}, "run_times": {"this_property": ["Our DFT code, r²SCAN single point with Bader charges (4 atoms, 2,700 k-points): 19 s on 4 vCPUs (AMD EPYC)."]}}